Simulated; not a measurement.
{"formula": "KSbSe2", "space_group": "P-1", "property": "relaxed structure and ground state", "method": {"name": "vdW-DF3-opt2", "program": "VASP 6.6.1", "in_general": "The crystal is relaxed with density functional theory in VASP, a plane-wave PAW code, using vdW-DF3-opt2, a nonlocal van der Waals functional, with spin. DFT starts from a learned potential's guess (PET-MAD or PET-OMat) where that lies near the starting structure, and from the starting structure too where the guess goes far. A few collinear magnetic orders are tried wherever a moment survives, and the relaxation keeps the starting symmetry unless such an order lowers it. All this is at 0 K, for perfectly ordered crystals, without zero-point energy, spin–orbit coupling or a Hubbard U. VASP gives the energies, forces and stresses, and our own optimiser moves the atoms and the cell, with the stress corrected for the finite cutoff."}, "structure": {"cell": {"a": 6.413, "b": 6.393, "c": 12.457, "alpha": 99.35, "beta": 99.21, "gamma": 102.92}, "sites": [["K", "2i", 0.0621, 0.3132, 0.1526], ["K", "2i", 0.4234, 0.7333, 0.5886], ["Sb", "2i", 0.0759, 0.2032, 0.6488], ["Sb", "2i", 0.4856, 0.7698, 0.0863], ["Se", "2i", 0.0614, 0.2208, 0.4062], ["Se", "2i", 0.0994, 0.2244, 0.8808], ["Se", "2i", 0.4713, 0.8117, 0.8613], ["Se", "2i", 0.4988, 0.2612, 0.6751]], "relaxed_in": "vdW-DF3-opt2", "starting_structure": "a measured one from the Crystallography Open Database", "before_relaxation": {"space_group": "P-1", "cell": {"a": 6.445, "b": 6.45, "c": 12.481, "alpha": 99.25, "beta": 99.44, "gamma": 103.16}, "sites": [["K", "2i", 0.0637, 0.3241, 0.1536], ["K", "2i", 0.4159, 0.7264, 0.5868], ["Sb", "2i", 0.0792, 0.1955, 0.6512], ["Sb", "2i", 0.4912, 0.7759, 0.086], ["Se", "2i", 0.0631, 0.2142, 0.4057], ["Se", "2i", 0.1036, 0.2157, 0.8792], ["Se", "2i", 0.4758, 0.8173, 0.8646], ["Se", "2i", 0.4909, 0.2526, 0.6762]]}}, "values": {"volume_Å3_per_atom": 30.05, "density_g_per_cm3": 4.4, "formation_energy_eV_per_atom": -0.698, "band_gap_eV": 1.24, "least_direct_gap_eV": 1.29, "magnetic_order": "none"}, "measured": ["Measured at an unlisted temperature: a = 6.445 Å, b = 6.450 Å, c = 12.481 Å, α = 99.25°, β = 99.44° and γ = 103.16° (Zeitschrift für Naturforschung B 32, 1346, 1977; COD 7221206). The relaxed volume is 1.4% smaller. In the measured cell, the relaxed fractional coordinates put every atom within 0.08 Å of its measured place."], "notes_on_the_results": {"notes": ["Relaxed KSbSe₂: space group P-1, 16 atoms in the primitive cell, 30.05 Å³ per atom, 4.40 g/cm³", "Neighbours: K1 and K2 have 7 Se at 3.20 to 3.71 Å. Sb1 and Sb2 have 4 Se at 2.59 to 3.03 Å [SbSe₄, with angles of 88 to 178°]. Se1 has 2 Sb at 2.59 and 3.03 Å and 4 K (3 at 3.20 to 3.31 and 1 at 3.71 Å). Se2 and Se3 have 2 Sb at 2.59 to 2.85 Å (92° apart) and 3 K at 3.29 to 3.41 Å. Se4 has 2 Sb at 2.61 and 3.00 Å and 4 K at 3.27 to 3.56 Å. The shortest K–Sb distance is 3.81 Å, Sb–Sb 3.81 Å and K–K 3.82 Å.", "Formation energy: −0.698 eV per atom, from bcc K (space group Im-3m), rhombohedral Sb (space group R-3m) and trigonal Se (space group P3_121).", "Magnetism: no moments survive from a start with parallel spins.", "Band gap (vdW-DF3-opt2): 1.24 eV, indirect, from the zone-boundary point k = (0.5, 0, 0) to a point near k = (−0.48, 0.23, 0.29). The least direct gap is 1.29 eV, at a point near k = (−0.49, 0.49, 0.08). Here k is in the reciprocal axes of the conventional cell."]}, "run_times": {"this_calculation": ["VASP, vdW-DF3-opt2 single point, 2 runs (16 atoms): 69 s (12 k-points, spin-polarised, light settings) and 85 s (40 k-points) on 32 vCPUs (AMD EPYC).", "The learned potential PET-OMat, finite-difference Hessian to precondition DFT's relaxation (16 atoms): 10 s on 4 vCPUs (AMD EPYC).", "VASP, vdW-DF3-opt2 relaxation (16 atoms, 12 k-points, 5 steps): 3.1 min on 32 vCPUs (AMD EPYC).", "VASP, vdW-DF3-opt2 single point with band energies (16 atoms, 24 k-points, bands at 281 k-points): 15 min on 32 vCPUs (AMD EPYC).", "Together these used 11 vCPU-hours."]}}